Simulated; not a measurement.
{"formula": "Ag2CuFeO4", "space_group": "P2/m", "property": "infrared spectrum", "method": {"name": "r²SCAN+U (U = 2.5 eV on Fe), from the harmonic vibrations at Γ and the Born charges, with those charges from Berry phases, and with the electronic permittivity in HSE06", "program": "dft", "known_error": "In our tests of r²SCAN on 200 measured infrared and Raman lines of 41 crystals, half of the frequencies were within 1.6% and nine in ten within 7%, soft ones worst, but no intensity was compared with a measurement; none of those tests was on a magnet."}, "notes": ["In our tests HSE06's electronic permittivity was 5% below the measured one in MnO, and 7 to 25% below PBEsol+U's in four oxides.", "By symmetry, the optical modes are 4Ag + 2Bg, seen in Raman spectra alone; and 5Au + 10Bu, seen in infrared spectra alone.", "Only a few kinds of bond are examined in naming a mode's motion, so it may also stretch others.", "The magnetic order has less symmetry than the atoms, and the modes are averaged over its domains, so any splitting that it causes is left out.", "The lines are at their harmonic, transverse frequencies. Stability away from Γ wasn't calculated. Intensities are areas, averaged over directions and for a mole of the formula as it's written. A relative one has the largest as 100, and is null where symmetry forbids the line. Brackets give the direction of the field that is absorbed. Only the main shares of the kinetic energy are given.", "The remaining notes are on the crystal's structure and ground state.", "r²SCAN binds monovalent Cu in oxides too weakly against divalent Cu and the metal, by about 0.1 eV for each Cu atom in our test against measurement. So it makes Cu₂O unstable against CuO and Cu, though the real one is stable.", "r²SCAN+U can choose the wrong magnetic order, or give one to a crystal that really has none."], "caution": "Some of these results are doubtful; see the notes after them.", "values": {"infrared_active_lines": 15, "strongest_line_cm-1": 387, "its_intensity_km_per_mol": 1590, "total_intensity_km_per_mol": 4278, "highest_polar_longitudinal_frequency_cm-1": 594, "lines": [{"frequency_cm-1": 82, "symmetry": "Au (∥ b)", "relative_intensity": 0, "raman_active": false, "kinetic_energy": "Ag 97%"}, {"frequency_cm-1": 86, "symmetry": "Bu (⊥ b)", "relative_intensity": 0, "raman_active": false, "kinetic_energy": "Ag 46%, Cu 21%, Fe 20%"}, {"frequency_cm-1": 88, "symmetry": "Au (∥ b)", "relative_intensity": 0, "raman_active": false, "kinetic_energy": "Ag 48%, Fe 20%, Cu 18%"}, {"frequency_cm-1": 114, "symmetry": "Bu (⊥ b)", "relative_intensity": 0, "raman_active": false, "kinetic_energy": "Ag 87%"}, {"frequency_cm-1": 133, "symmetry": "Bu (⊥ b)", "relative_intensity": 0, "raman_active": false, "kinetic_energy": "Ag 79%"}, {"frequency_cm-1": 181, "symmetry": "Au (∥ b)", "relative_intensity": 3, "raman_active": false, "kinetic_energy": "Fe 47%, Cu 38%"}, {"frequency_cm-1": 196, "symmetry": "Bu (⊥ b)", "relative_intensity": 2, "raman_active": false, "kinetic_energy": "Fe 44%, Cu 34%, Ag 19%"}, {"frequency_cm-1": 283, "symmetry": "Bu (⊥ b)", "relative_intensity": 0, "raman_active": false, "kinetic_energy": "Ag 39%, Cu 35%, Fe 25%"}, {"frequency_cm-1": 331, "symmetry": "Bg", "relative_intensity": null, "raman_active": true, "kinetic_energy": "O 100%", "motion": "stretches Cu–O"}, {"frequency_cm-1": 332, "symmetry": "Bu (⊥ b)", "relative_intensity": 18, "raman_active": false, "kinetic_energy": "Fe 56%, Cu 31%"}, {"frequency_cm-1": 355, "symmetry": "Bg", "relative_intensity": null, "raman_active": true, "kinetic_energy": "O 100%", "motion": "stretches Fe–O"}, {"frequency_cm-1": 358, "symmetry": "Ag", "relative_intensity": null, "raman_active": true, "kinetic_energy": "O 100%", "motion": "stretches Cu–O"}, {"frequency_cm-1": 387, "symmetry": "Bu (⊥ b)", "relative_intensity": 100, "raman_active": false, "kinetic_energy": "O 68%, Cu 27%", "motion": "stretches Cu–O"}, {"frequency_cm-1": 389, "symmetry": "Au (∥ b)", "relative_intensity": 93, "raman_active": false, "kinetic_energy": "O 72%, Fe 15%", "motion": "stretches Fe–O"}, {"frequency_cm-1": 430, "symmetry": "Au (∥ b)", "relative_intensity": 7, "raman_active": false, "kinetic_energy": "O 84%", "motion": "stretches Cu–O"}, {"frequency_cm-1": 432, "symmetry": "Ag", "relative_intensity": null, "raman_active": true, "kinetic_energy": "O 100%"}, {"frequency_cm-1": 447, "symmetry": "Bu (⊥ b)", "relative_intensity": 0, "raman_active": false, "kinetic_energy": "O 92%", "motion": "stretches Fe–O and Cu–O"}, {"frequency_cm-1": 525, "symmetry": "Ag", "relative_intensity": null, "raman_active": true, "kinetic_energy": "O 100%", "motion": "stretches Cu–O"}, {"frequency_cm-1": 540, "symmetry": "Bu (⊥ b)", "relative_intensity": 43, "raman_active": false, "kinetic_energy": "O 83%"}, {"frequency_cm-1": 584, "symmetry": "Bu (⊥ b)", "relative_intensity": 2, "raman_active": false, "kinetic_energy": "O 91%"}, {"frequency_cm-1": 613, "symmetry": "Ag", "relative_intensity": null, "raman_active": true, "kinetic_energy": "O 100%", "motion": "stretches Fe–O"}]}, "structure": {"cell": {"a": 5.185, "b": 3.009, "c": 6.427, "beta": 105.42}, "sites": [["Ag", "1a", 0, 0, 0], ["Ag", "1e", 0.5, 0.5, 0], ["Cu", "1f", 0, 0.5, 0.5], ["Fe", "1g", 0.5, 0, 0.5], ["O", "2m", 0.1076, 0, 0.335], ["O", "2n", 0.3858, 0.5, 0.6654]], "relaxed_in": "r²SCAN+U (U = 2.5 eV on Fe)", "starting_structure": "a calculated one, made by putting other elements into a structure from the Materials Project or the Crystallography Open Database and relaxing it with the learned potential PET-OMat"}, "ground_state": {"method": "r²SCAN+U", "program": "dft", "energy_above_hull_meV_per_atom": 8, "magnetic_order": "antiferromagnetic"}, "notes_on_the_results": {"notes": ["The second strongest line, at 389 cm⁻¹, is 93% as strong as the strongest, so a small error could make them change places.", "The Born charges, as means over directions and each element's atoms, are 1.07 for Ag, 2.15 for Cu, 3.75 for Fe and −2.01 for O. A line's dipole needn't follow from the mean Born charges, since their principal values run from 0.61 to 1.90 for Ag, from 0.58 to 3.34 for Cu, from 1.87 to 5.34 for Fe and from −2.57 to −1.32 for O.", "The remaining notes are on the crystal's structure and ground state.", "In its magnetic order, a distortion shifts atoms by up to 0.01 Å, which is averaged out in the structure that is given.", "The crystal has moments on Cu, which has no U, and in our tests on such compounds the gap in r²SCAN+U was typically a third of HSE06's."]}, "run_times": {"this_property": ["r²SCAN+U finite-difference Γ-point phonons with their ground state (32 atoms, 108 k-points, spin-polarised): 1.7 h on 16 vCPUs (AMD EPYC).", "r²SCAN+U single point with Berry-phase polarisation, 49 runs (32 atoms, 168 k-points, spin-polarised): 98 s to 4.2 min each on 16 vCPUs, summing to 2.5 h.", "HSE06 single point, with its SCF unconverged (32 atoms, 24 k-points, spin-polarised): 5.4 min on 16 vCPUs (AMD EPYC).", "HSE06 single point (32 atoms, 24 k-points, spin-polarised): 31 min on 16 vCPUs (AMD EPYC).", "HSE06 DFPT permittivity and Born charges with their ground state (32 atoms, 24 k-points, further k-points of its own for the field's response, spin-polarised): 38 min on 32 vCPUs (AMD EPYC).", "Together these used 96 vCPU-hours."]}}